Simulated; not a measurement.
{"title": "Co-reactant's ligand exchange, on α-cristobalite SiO₂(101) with 4.9 single silanols per nm²: first ZrBr₄ binds at O–H and loses Br as HBr; and in this step H₂O replaces the grafted group's Br with OH, releasing HBr", "sort": "co-reactant's ligand exchange", "process": "Steps of this sort occur in a co-reactant's half-cycle of atomic layer deposition. These molecules and this surface are one of many combinations that were calculated for comparison, and need not be a working process.", "equation": "O–ZrBr₃* + H₂O → O–ZrBr₂(OH)* + HBr", "notation": "A star marks what is bound to the surface. The atoms before a grafted atom count the surface's hydrogens that its ligands have taken, and it may be bonded to more.", "surface": "α-cristobalite SiO₂(101) with 4.9 single silanols per nm², carrying the product of O–H* + ZrBr₄ → O–ZrBr₃* + HBr. Its Zr atom is bonded to one O and one OH of the face's own", "molecules": ["ZrBr₄, zirconium tetrabromide", "H₂O, water", "HBr, hydrogen bromide"], "series": [{"series": "on several surfaces: first ZrBr₄ binds at X–H and loses Br as HBr; and in this step H₂O replaces the grafted group's Br with OH, releasing HBr", "what_changes": "the surface", "here": "α-cristobalite SiO₂(101) with 4.9 single silanols per nm²"}, {"series": "on α-cristobalite SiO₂(101) with 4.9 single silanols per nm²: first MBr₄ binds at O–H and loses Br as HBr; and in this step H₂O replaces the grafted group's Br with OH, releasing HBr", "what_changes": "the central atom M", "here": "Zr"}, {"series": "on α-cristobalite SiO₂(101) with 4.9 single silanols per nm²: first ZrL₄ binds at O–H and loses L as HL; and in this step H₂O replaces the grafted group's L with OH, releasing HL", "what_changes": "the ligand L", "here": "Br"}, {"series": "on α-cristobalite SiO₂(101) with 4.9 single silanols per nm²: first ZrBr₄ binds at O–H and loses Br as HBr; and in this step HY replaces the grafted group's Br with Y, releasing HBr", "what_changes": "the molecule HY", "here": "H₂O"}, {"series": "on α-cristobalite SiO₂(101) with 4.9 single silanols per nm²: first ZrBr₄ binds at O–H and loses Br as HBr; and in this step H₂O replaces the grafted group's Br with OH, releasing HBr, with or without a helper, whose own adsorption counts in energies from the gas", "what_changes": "the helping molecule", "here": "none"}], "method": {"slab": "The slab was cut from the bulk crystal, with two sheets of tetrahedra. Its lowest layers are held at the bulk's places, and their cut bonds are capped with H. Its top was annealed with the learned potential PET-MAD-S 1.6, and r²SCAN+rVV10 then chose among several forms. The cell has r²SCAN+rVV10's own lattice constants. For this record DFT relaxed all but the 40 held atoms of the slab's 115 (ZrSi₃₂H₁₅O₆₄Br₃), in a periodic cell of 12.86 by 12.86 Å at 99° (1.63 nm²) that is 25 Å high. Any DFT that went into making the slab beforehand, as for its lattice constants, was done in our DFT code, another plane-wave PAW code.", "dft": "Plane-wave PAW DFT in VASP 6.6.1, with a cutoff of 500 eV, the Γ point alone, Gaussian smearing of 0.01 eV and a dipole correction. Each gas is one molecule in a box, at the same cutoff. The PAW datasets are VASP's Br_GW, H_GW, O_GW_new, Si and Zr_sv_GW, whose projectors are applied in real space on slabs. Structures were converged on r²SCAN+rVV10's own forces, to 0.03 eV/Å unless a doubt says otherwise, by our optimiser, in which a learned potential only chooses the next point. Each energy is then a single point from a fresh start, with its total moment held at a whole number. Where a closed shell on a slab had orbitals that polarise easily, or a narrow gap, a start with opposed moments was tried too, and a triplet if that won, if the gap was narrow or, in r²SCAN+rVV10, if one atom had filled and empty levels close together. A molecule with a small gap was tried at other total moments. Other methods began from r²SCAN+rVV10's moments, and on a slab kept an open shell's total. The lowest state is given, and that search can miss a lower one. The values in HSE06-D3(BJ), rev-vdW-DF2 and RPBE are such single points on r²SCAN+rVV10's structures, and not those methods' own minima or saddles. RPBE has no dispersion term, so can put a state that dispersion binds, as it does a large adsorbed molecule, far too high. Short launches in RPBE start each run, seed its spins, and print the charges of r²SCAN+rVV10's orbitals, which they then hold still. Their energies and forces, of which VASP can warn, aren't used.", "search": "Paths were searched with the potential PET-MAD (PET-MAD-S 1.6, learned from r²SCAN without spin), with D3(BJ) added. From 8 choices of reacting atoms it relaxed 219 poses with the bonds half made, tried to climb from 34 of them to saddles, and drove the bonds from 20 other starts, and found 15 paths, repeats included. The choices were of these sorts: at the grafted Zr, with the molecule's hydrogen going straight to the Br; at the grafted Zr, with the molecule's proton passed on by an OH bonded to one Si; at the grafted Zr, with the molecule's proton passed on by an OH bonded to one Si and one Zr. A second learned potential made 159 further searches for saddles and relaxed 200 poses of the adsorbed gas. 7 of the lowest paths were then tried in DFT. The record gives one that runs downhill from the gas if there is one, and otherwise the lowest, preferring those without side reactions. Each saddle has a negative curvature in DFT, and was followed down on both sides. A lower path, or another reaction altogether, may exist. Any barrier between the gas and the path's start wasn't searched for in DFT.", "zero_point_terms": "They are harmonic, from the vibrations of 10 atoms at and around the reacting bonds, with all the others held. Each is for r²SCAN+rVV10's own states, and needn't suit a method whose value is between others. DFT's are from central differences of 0.03 Å, which soften the turning of an X–H, so that a free H₂'s or HF's reads up to about 200i cm⁻¹. "}, "known_errors": ["This sort of step missed our check against measurements. Against 4 measured apparent activation energies, of silanes with silica's OH and of water with Al–CH₃, with zero-point terms added, r²SCAN+rVV10 was off by 0.27 eV on average (31% of their mean size), and too low in 2. On the same structures the error was 0.26 eV (30%) in HSE06-D3(BJ), 0.28 eV (33%) in rev-vdW-DF2, 0.48 eV (56%) in RPBE. Of 5 differences over 0.3 eV between those cases, r²SCAN+rVV10 had the right sign in 3, and was off by 0.45 eV (55%) on average. One reference was measured in supercritical CO₂, and one is our slope through two measured rates. No barrier of a metal precursor, or on a nitride, was checked. As a rough test of energies, one molecule's ligand exchanges in r²SCAN+rVV10 released this share of a whole cycle's measured heat, which includes the film's condensation: 72% for Al₂O₃. These checks, and any counts of repeated searches, are from calculations in our DFT code, another code. On our DFT code's structures for 81 cases, VASP's barriers and energies differed from that code's by a mean 0.016 eV in r²SCAN+rVV10 (1.4% of their mean size), by 0.009 eV or less in HSE06-D3(BJ) and RPBE (under 1%), and by 0.031 eV in rev-vdW-DF2 (3%). In the 38 quickest of 64 cases that were repeated whole, r²SCAN+rVV10's values differed by a median 0.013 eV (1%). But three of those searches ended with another path or site, and had values up to fourfold, or 1.5 eV, apart.", "In 97 random steps of this kind, searched with one potential, a second search with twice the tries found a path more than 0.1 eV lower, or one with no barrier, in 16, where barriers averaged 0.9 eV. Three slower ones hadn't ended, and neither search can find a mechanism that wasn't among its routes.", "In our DFT code, a finer k-mesh moved barriers and reaction energies by under 0.01 eV on average (under 1%), and by 0.17 eV at most.", "Energies are electronic ones, extrapolated to no smearing, with no zero-point, thermal or entropy terms and no spin–orbit coupling. They hold for this slab and coverage, and the slab's size wasn't varied for this case."], "doubts": ["Some of these results are doubtful; see the notes after them."], "reacting_bonds": {"site_and_mechanism": "at the grafted Zr, with the molecule's hydrogen going straight to the Br", "bonds_to_form": ["H117–Br115", "Zr112–O116"], "bonds_to_break": ["O116–H117"], "bonds_free_to_break_or_stay": ["Zr112–Br115"]}, "outcome": "Two saddles were found on the path. The path's largest rise is from the adsorbed complex to the products apart.", "values": [{"quantity": "barrier", "definition": "The energy of saddle 2 less that of the adsorbed complex. It's the path's largest rise from a minimum to a later saddle. The path itself starts 0.39 eV above the latter, and no barrier between those two was calculated. In RPBE, another of the path's saddles or minima gives a larger value, which is the one given.", "eV": {"r²SCAN+rVV10": 1.09, "HSE06-D3(BJ)": 1.05, "rev-vdW-DF2": 1.03, "RPBE": 1.16}, "agreement": "The slab's 3 methods with dispersion span 0.06 eV, or 6% of r²SCAN+rVV10's value.", "zero_point_term_to_add_eV": {"r²SCAN+rVV10": -0.19}}, {"quantity": "saddle's energy from the gas", "definition": "The energy of saddle 2 less that of the reactants apart. It's negative where the saddle lies below the gas's level. In RPBE, another of the path's saddles or minima gives a larger value, which is the one given.", "eV": {"r²SCAN+rVV10": 0.08, "HSE06-D3(BJ)": 0.15, "rev-vdW-DF2": 0.12, "RPBE": 0.67}, "agreement": "The slab's 3 methods with dispersion agree on the sign, and span 0.07 eV. RPBE, without dispersion, has the same sign as r²SCAN+rVV10.", "zero_point_term_to_add_eV": {"r²SCAN+rVV10": -0.09}}, {"quantity": "reverse barrier", "definition": "The energy of saddle 2 less that of the path's end. It's the largest such rise on the way back from the path's end. In RPBE, another of the path's saddles or minima gives a larger value, which is the one given.", "eV": {"r²SCAN+rVV10": 0.12, "HSE06-D3(BJ)": 0.12, "rev-vdW-DF2": 0.11, "RPBE": 0.25}, "agreement": "The slab's 3 methods with dispersion span 0.01 eV, or 8% of r²SCAN+rVV10's value.", "zero_point_term_to_add_eV": {"r²SCAN+rVV10": -0.02}}, {"quantity": "largest rise", "definition": "Each method's own largest rise from one state to a later one, between the reactants and the products, among the states that it calculated. In r²SCAN+rVV10 it's from the adsorbed complex to the products apart.", "eV": {"r²SCAN+rVV10": 1.35, "HSE06-D3(BJ)": 1.37, "rev-vdW-DF2": 1.25, "RPBE": 1.16}, "agreement": "The slab's 3 methods with dispersion span 0.12 eV, or 9% of r²SCAN+rVV10's value.", "zero_point_term_to_add_eV": {"r²SCAN+rVV10": -0.21}}, {"quantity": "adsorption energy", "definition": "The energy of the adsorbed complex less that of the reactants apart. It's negative where the gas binds, before it reacts. Only places near the reacting sites were searched.", "eV": {"r²SCAN+rVV10": -1.02, "HSE06-D3(BJ)": -0.9, "rev-vdW-DF2": -0.91, "RPBE": -0.5}, "agreement": "The slab's 3 methods with dispersion agree on the sign, and span 0.12 eV, or 12% of r²SCAN+rVV10's value. RPBE, without dispersion, has the same sign as r²SCAN+rVV10.", "zero_point_term_to_add_eV": {"r²SCAN+rVV10": 0.1}}, {"quantity": "reaction energy", "definition": "The energy of the products apart less that of the reactants apart. It's negative where the step releases energy. The surface after was relaxed from this path's end, and may not be in its lowest form.", "eV": {"r²SCAN+rVV10": 0.33, "HSE06-D3(BJ)": 0.47, "rev-vdW-DF2": 0.35, "RPBE": 0.46}, "agreement": "The slab's 3 methods with dispersion agree on the sign, and span 0.14 eV, or 42% of r²SCAN+rVV10's value. RPBE, without dispersion, has the same sign as r²SCAN+rVV10.", "zero_point_term_to_add_eV": {"r²SCAN+rVV10": -0.11}}, {"quantity": "reaction energy to the lowest product found", "definition": "The same equation's energy, to the lowest product of a separate search over sites and conformers, which a learned potential proposed and DFT relaxed. No path to that product was calculated. This case's series take this value. Its route or site, before it relaxed: at the grafted Zr, with the molecule's hydrogen going straight to the Br. In it Zr112 is bonded to O98, O116, O104, Br114 and Br115; O116 is bonded to H118 and Zr112.", "eV": {"r²SCAN+rVV10": 0.26, "HSE06-D3(BJ)": 0.35, "rev-vdW-DF2": 0.24, "RPBE": 0.13}, "agreement": "The slab's 3 methods with dispersion agree on the sign, and span 0.11 eV, or 42% of r²SCAN+rVV10's value. RPBE, without dispersion, has the same sign as r²SCAN+rVV10."}, {"quantity": "reaction energy before anything leaves", "definition": "The energy of the path's end less that of the reactants apart.", "eV": {"r²SCAN+rVV10": -0.05, "HSE06-D3(BJ)": 0.03, "rev-vdW-DF2": 0.01, "RPBE": 0.41}, "agreement": "The slab's 3 methods with dispersion lie on both sides of zero, and span 0.08 eV. RPBE, without dispersion, has the opposite sign to r²SCAN+rVV10.", "zero_point_term_to_add_eV": {"r²SCAN+rVV10": -0.08}}, {"quantity": "desorption energy of what leaves", "definition": "The energy of the products apart less that of the path's end. It includes the surface's relaxation afterwards, and no barrier to it was searched for.", "eV": {"r²SCAN+rVV10": 0.38, "HSE06-D3(BJ)": 0.44, "rev-vdW-DF2": 0.34, "RPBE": 0.05}, "agreement": "The slab's 3 methods with dispersion agree on the sign, and span 0.10 eV, or 26% of r²SCAN+rVV10's value. RPBE, without dispersion, has the same sign as r²SCAN+rVV10.", "zero_point_term_to_add_eV": {"r²SCAN+rVV10": -0.04}}], "rate_constants": {"about": "log₁₀ of rates in s⁻¹ over one saddle at one site, by harmonic transition-state theory. Each takes its method's energies, and r²SCAN+rVV10's quantum vibrations of the atoms that the zero-point terms cover, with those under 50 cm⁻¹ raised to that. The spread is that of the methods with dispersion. It isn't the whole error, since tunnelling, other paths, anharmonic motion and the other atoms' entropy are left out. None is given where a barrier is too low for the theory, or from a molecule that the method binds by under 3kT. They haven't been checked against measurements, and aren't rates of growth or etching.", "tables": [{"of": "From the gas over saddle 2. It's for a free site and an ideal gas at 1 Torr, and holds while adsorbed molecules mostly desorb again. None is given where they would mostly fill the site. In RPBE another saddle or minimum gives a larger rise, so there the step is probably slower. The products lie above this saddle, so the whole step can be far slower.", "rates": [{"celsius": 200, "log10_per_second": {"r²SCAN+rVV10": 4.2, "HSE06-D3(BJ)": 3.5, "rev-vdW-DF2": 3.7, "RPBE": 0.2}, "spread_in_decades": 0.7}, {"celsius": 300, "log10_per_second": {"r²SCAN+rVV10": 4.3, "HSE06-D3(BJ)": 3.7, "rev-vdW-DF2": 3.9, "RPBE": 1.0}, "spread_in_decades": 0.6}, {"celsius": 400, "log10_per_second": {"r²SCAN+rVV10": 4.4, "HSE06-D3(BJ)": 3.9, "rev-vdW-DF2": 4.1, "RPBE": 1.6}, "spread_in_decades": 0.5}]}, {"of": "From the adsorbed complex over saddle 2. The molecule can desorb instead, so this doesn't rank gases by how readily they react. In RPBE another saddle or minimum gives a larger rise, so there the step is probably slower. The products lie above this saddle, so the whole step can be far slower.", "rates": [{"celsius": 100, "log10_per_second": {"r²SCAN+rVV10": 2.1, "HSE06-D3(BJ)": 2.7, "rev-vdW-DF2": 3.0, "RPBE": 4.0}, "spread_in_decades": 0.9}, {"celsius": 200, "log10_per_second": {"r²SCAN+rVV10": 4.9, "HSE06-D3(BJ)": 5.4, "rev-vdW-DF2": 5.6, "RPBE": 6.4}, "spread_in_decades": 0.7}, {"celsius": 300, "log10_per_second": {"r²SCAN+rVV10": 6.7, "HSE06-D3(BJ)": 7.2, "rev-vdW-DF2": 7.3, "RPBE": 8.0}, "spread_in_decades": 0.6}, {"celsius": 400, "log10_per_second": {"r²SCAN+rVV10": 8.0, "HSE06-D3(BJ)": 8.4, "rev-vdW-DF2": 8.5, "RPBE": 9.1}, "spread_in_decades": 0.5}]}, {"of": "Backwards from the path's end over saddle 2. The molecule can desorb instead, so this doesn't rank gases by how readily they react. In RPBE another saddle or minimum gives a larger rise, so there the step is probably slower.", "rates": [{"celsius": 100, "log10_per_second": {"r²SCAN+rVV10": 11.3, "HSE06-D3(BJ)": 11.4, "rev-vdW-DF2": 11.4, "RPBE": null}, "spread_in_decades": 0.1}, {"celsius": 200, "log10_per_second": {"r²SCAN+rVV10": 11.7, "HSE06-D3(BJ)": 11.7, "rev-vdW-DF2": 11.8, "RPBE": null}, "spread_in_decades": 0.1}, {"celsius": 300, "log10_per_second": {"r²SCAN+rVV10": 11.9, "HSE06-D3(BJ)": 12.0, "rev-vdW-DF2": 12.0, "RPBE": null}, "spread_in_decades": 0.1}, {"celsius": 400, "log10_per_second": {"r²SCAN+rVV10": 12.1, "HSE06-D3(BJ)": 12.1, "rev-vdW-DF2": 12.1, "RPBE": null}, "spread_in_decades": 0.0}]}]}, "notes": ["HSE06-D3(BJ)'s exact exchange is on VASP's coarser grid (PRECFOCK = Fast). "], "states": {"about": "All of these are r²SCAN+rVV10's, unless a key names another method. An atom's number is its place in the cell, and a bonded neighbour is any atom within about 1.3 times the sum of the covalent radii, which at a saddle can be a mere contact. Energies count from the surface before the step, with any arriving gas far away. An imaginary wavenumber is from DFT's curvature along a direction that the optimiser's model gave, so its size is roughly a lower limit. Stiff vibrations are the harmonic ones above 1300 cm⁻¹, of the atoms around the reacting bonds alone. A slab's gap and edges are those of the whole thin slab at its k-points, surface states and underside included, so they aren't the material's own. Where a molecule has no bound empty level, its LUMO is a state of its box. The dipole is the whole cell's, and is positive where its positive end is on top. Bader's charges are from VASP's smooth valence density, in basins that critic2 found, and in tests lay up to 0.23 e from those of our DFT code (about 6% of Si's, and 10% of H's). ", "in_order": [{"state": "the surface before the step", "is": "a minimum", "lengths_Å": {"Zr112–Br115": 2.53}, "stiff_vibrations_per_cm": [3540], "bonded_neighbours_Å": {"Zr112": "O98 1.93, O104 2.39, Br114 2.50, Br115 2.53, Br113 2.57", "Br115": "Zr112 2.53"}, "bader_charges_e": {"Zr112": 2.38, "Br115": -0.59}, "gap_eV": {"r²SCAN+rVV10": 3.99, "HSE06-D3(BJ)": 4.79}, "band_edges_from_the_vacuum_eV": {"r²SCAN+rVV10": {"highest_filled": -7.63, "lowest_empty": -3.64}, "HSE06-D3(BJ)": {"highest_filled": -8.14, "lowest_empty": -3.34}}, "dipole_e_Å": -0.44}, {"state": "the arriving gas", "is": "a molecule of H₂O", "lengths_Å": {"O116–H117": 0.96}, "stiff_vibrations_per_cm": [1629, 3778, 3882], "bonded_neighbours_Å": {"O116": "H117 0.96, H118 0.96", "H117": "O116 0.96"}, "bader_charges_e": {"O116": -1.25, "H117": 0.62}, "homo_lumo_gap_eV": {"r²SCAN+rVV10": 7.19, "HSE06-D3(BJ)": 7.95}}, {"state": "the adsorbed complex", "is": "a minimum off the path, the lowest that was found with the gas whole, which may lie at another site", "energy_eV": -1.02, "lengths_Å": {"O116–H117": 0.99, "O116–Zr112": 2.3, "H117–O97": 1.65}, "stiff_vibrations_per_cm": [1619, 3203, 3538, 3765], "bonded_neighbours_Å": {"O97": "H101 0.97, Si73 1.64", "Zr112": "O98 1.97, O116 2.30, O104 2.40, Br114 2.52, Br113 2.56, Br115 2.65", "O116": "H118 0.97, H117 0.99, Zr112 2.30", "H117": "O116 0.99"}, "bader_charges_e": {"O97": -1.48, "Zr112": 2.46, "O116": -1.33, "H117": 0.7, "sum over the atoms from the gas": 0.03}, "gap_eV": {"r²SCAN+rVV10": 3.86, "HSE06-D3(BJ)": 4.73}, "dipole_e_Å": -0.58}, {"state": "the path's start", "is": "a minimum", "energy_eV": -0.62, "lengths_Å": {"H117–Br115": 2.78, "Zr112–O116": 2.32, "O116–H117": 0.97, "Zr112–Br115": 2.64}}, {"state": "saddle 1", "is": "a saddle", "energy_eV": -0.22, "lengths_Å": {"H117–Br115": 2.1, "Zr112–O116": 2.25, "O116–H117": 1.0, "Zr112–Br115": 3.45}, "angles_deg": {"O116–H117–Br115": 145, "Zr112–Br115–H117": 51, "H117–O116–Zr112": 105, "Br115–Zr112–O116": 59}, "stiff_vibrations_per_cm": [1562, 3063, 3218, 3752], "bonded_neighbours_Å": {"Zr112": "O98 1.97, O116 2.25, O104 2.33, O105 2.40, Br113 2.56, Br114 2.58", "Br115": "none", "O116": "H118 0.97, H117 1.00, Zr112 2.25", "H117": "O116 1.00"}, "bader_charges_e": {"Zr112": 2.53, "Br115": -0.69, "O116": -1.33, "H117": 0.67}, "gap_eV": {"r²SCAN+rVV10": 3.63, "HSE06-D3(BJ)": 4.47}, "dipole_e_Å": -0.23, "other_bonds_since_the_reactants": "O105–Zr112 formed"}, {"state": "intermediate 1", "is": "a minimum", "energy_eV": -0.29, "lengths_Å": {"H117–Br115": 1.91, "Zr112–O116": 2.14, "O116–H117": 1.05, "Zr112–Br115": 4.15}, "other_bonds_since_the_reactants": "O78–Zr112 and O105–Zr112 formed"}, {"state": "saddle 2", "is": "a saddle", "energy_eV": 0.08, "lengths_Å": {"H117–Br115": 1.43, "Zr112–O116": 1.92, "O116–H117": 3.37, "Zr112–Br115": 5.18}, "angles_deg": {"O116–H117–Br115": 96, "Zr112–Br115–H117": 46, "H117–O116–Zr112": 105, "Br115–Zr112–O116": 36}, "stiff_vibrations_per_cm": [2604, 3778, 3870], "bonded_neighbours_Å": {"Zr112": "O116 1.92, O98 1.99, O104 2.46, O105 2.50, Br113 2.58, Br114 2.62", "Br115": "H117 1.43", "O116": "H118 0.96, Zr112 1.92", "H117": "Br115 1.43"}, "bader_charges_e": {"Zr112": 2.54, "Br115": -0.11, "O116": -1.26, "H117": 0.15}, "gap_eV": {"r²SCAN+rVV10": 4.32, "HSE06-D3(BJ)": 5.21}, "dipole_e_Å": -0.28, "other_bonds_since_the_reactants": "O105–Zr112 formed"}, {"state": "the path's end", "is": "a minimum", "energy_eV": -0.05, "lengths_Å": {"H117–Br115": 1.44, "Zr112–O116": 1.92, "O116–H117": 5.41, "Zr112–Br115": 5.98}, "stiff_vibrations_per_cm": [2470, 3780, 3868], "bonded_neighbours_Å": {"Zr112": "O116 1.92, O98 1.99, O104 2.47, O105 2.59, Br114 2.58, Br113 2.59", "Br115": "H117 1.44", "O116": "H118 0.96, Zr112 1.92", "H117": "Br115 1.44"}, "bader_charges_e": {"Zr112": 2.53, "Br115": -0.18, "O116": -1.26, "H117": 0.19}, "gap_eV": {"r²SCAN+rVV10": 4.32, "HSE06-D3(BJ)": 5.2}, "dipole_e_Å": -0.35, "other_bonds_since_the_reactants": "O105–Zr112 formed"}, {"state": "the surface after the step", "is": "a minimum", "lengths_Å": {"Zr112–O116": 1.91}, "stiff_vibrations_per_cm": [3736, 3885], "bonded_neighbours_Å": {"Zr112": "O116 1.91, O98 1.99, O105 2.51, O104 2.51, Br113 2.58, Br114 2.63", "O116": "H118 0.96, Zr112 1.91"}, "bader_charges_e": {"Zr112": 2.54, "O116": -1.26}, "gap_eV": {"r²SCAN+rVV10": 4.4, "HSE06-D3(BJ)": 5.28}, "band_edges_from_the_vacuum_eV": {"r²SCAN+rVV10": {"highest_filled": -6.94, "lowest_empty": -2.55}, "HSE06-D3(BJ)": {"highest_filled": -7.5, "lowest_empty": -2.22}}, "dipole_e_Å": -0.33, "other_bonds_since_the_reactants": "O105–Zr112 formed"}, {"state": "the leaving gas", "is": "a molecule of HBr", "lengths_Å": {"H117–Br115": 1.42}, "stiff_vibrations_per_cm": [2650], "bonded_neighbours_Å": {"Br115": "H117 1.42", "H117": "Br115 1.42"}, "bader_charges_e": {"Br115": -0.13, "H117": 0.13}, "homo_lumo_gap_eV": {"r²SCAN+rVV10": 6.77, "HSE06-D3(BJ)": 7.31}}]}, "structures": {"about": "Positions in Å of the reacting groups and the atoms that hold them, with the vacuum along +z. The slab is periodic in its plane, so two bonded atoms may be printed a cell apart. The minima and saddles are r²SCAN+rVV10's.", "the path's start": "O98 1.64 11.35 13.78; O104 4.66 11.29 14.07; O105 1.04 14.80 14.25; Zr112 2.72 11.64 15.38; Br113 3.89 13.94 15.57; Br114 0.82 12.17 16.97; Br115 2.77 9.04 15.87; O116 4.24 11.35 17.11; H117 4.12 10.61 17.72; H118 4.50 12.14 17.59", "saddle 1": "O98 1.57 11.58 13.63; O104 4.52 11.72 14.24; O105 1.21 14.46 14.04; Zr112 2.53 12.68 14.95; Br113 4.05 14.72 15.28; Br114 0.54 12.84 16.59; Br115 3.08 9.34 15.61; O116 3.53 12.01 16.85; H117 3.49 11.01 16.83; H118 3.07 12.31 17.65", "saddle 2": "O98 1.56 11.42 13.73; O104 4.53 11.64 14.19; O105 1.23 14.44 14.05; Zr112 2.44 12.53 15.13; Br113 4.05 14.49 15.61; Br114 0.35 13.08 16.61; Br115 2.58 7.44 16.02; O116 2.96 11.19 16.40; H117 1.83 8.27 15.15; H118 2.70 10.96 17.29", "the path's end": "O98 1.56 11.43 13.70; O104 4.54 11.68 14.21; O105 1.22 14.48 14.10; Zr112 2.40 12.45 15.19; Br113 3.92 14.46 15.78; Br114 0.33 12.93 16.65; Br115 3.06 5.57 15.37; O116 2.99 11.07 16.38; H117 2.08 6.09 14.45; H118 2.72 10.77 17.25"}, "notes_on_the_results": {"doubts": ["Another proposed path, which might be lower, came to nothing in DFT. The path has a hump, at which no saddle was found.", "At saddle 2 none of the step's own bonds is clearly forming or breaking: each is either well beyond a bond's length or little changed by the unstable mode, in which H117 moves most. So it's either a very loose saddle or that of another motion on the way, such as a group's turning. Values that rest on it are this path's, and a better path may lie lower."]}, "run_times": ["search for the lowest product with the learned potential PET-MAD and D3(BJ), 2 runs (117 to 118 atoms): 573 to 591 s each on 16 vCPUs (AMD EPYC).", "first guesses at the step's saddles with the learned potential PET-MAD and D3(BJ), 2 runs (117 to 118 atoms): 316 to 391 s each on 16 vCPUs (AMD EPYC, Intel Xeon).", "relaxations with a learned potential, and not DFT, 3 runs (115 to 118 atoms): 33 to 65 s each on one shared H100.", "checks of the proposed structures with the learned potential PET-MAD and D3(BJ), 3 runs (117 to 118 atoms): 31 to 555 s each on 8 vCPUs (AMD EPYC, Intel Xeon).", "r²SCAN+rVV10 relaxation in VASP, with the learned potential PET-MAD choosing the steps, 16 runs (112 to 118 atoms): 324 to 874 s each on 32 vCPUs (AMD EPYC, Intel Xeon).", "r²SCAN+rVV10 single point in VASP, after a rough start in RPBE, 21 runs (112 to 118 atoms): 289 to 1,145 s each on 32 vCPUs (AMD EPYC, Intel Xeon).", "r²SCAN+rVV10 relaxation of a molecule in VASP, with the learned potential PET-MAD choosing the steps, 3 runs (2 to 5 atoms): 46 to 219 s each on 8 vCPUs (AMD EPYC, Intel Xeon).", "r²SCAN+rVV10 single point of a molecule in VASP, after a rough start in RPBE, 3 runs (2 to 5 atoms): 78 to 170 s each on 8 vCPUs (AMD EPYC, Intel Xeon).", "search for the step's paths with the learned potential PET-MAD and D3(BJ) (118 atoms): 5,343 s on 16 vCPUs (Intel Xeon).", "searches for saddles and their ends with a learned potential, and not DFT, 3 runs (118 atoms): 27 to 331 s each on one shared H100.", "turning groups about their bonds, with no energies: 2 s on 4 vCPUs (Intel Xeon).", "r²SCAN+rVV10 search for saddles and their ends in VASP, with the learned potential PET-MAD choosing the steps (118 atoms): 36,023 s on 32 vCPUs (AMD EPYC).", "rev-vdW-DF2 single point in VASP, after a rough start in RPBE, 7 runs (115 to 118 atoms): 503 to 618 s each on 16 vCPUs (AMD EPYC, Intel Xeon).", "RPBE single point in VASP, after a rough start in RPBE, 7 runs (115 to 118 atoms): 308 to 480 s each on 16 vCPUs (AMD EPYC, Intel Xeon).", "HSE06-D3(BJ) single point in VASP, after a rough start in RPBE, 7 runs (115 to 118 atoms): 1,418 to 2,484 s each on 32 vCPUs (AMD EPYC, Intel Xeon).", "rev-vdW-DF2 single point of a molecule in VASP, after a rough start in RPBE, 2 runs (2 to 3 atoms): 21 to 31 s each on 8 vCPUs (AMD EPYC).", "RPBE single point of a molecule in VASP, after a rough start in RPBE, 2 runs (2 to 3 atoms): 14 to 17 s each on 8 vCPUs (AMD EPYC).", "HSE06-D3(BJ) single point of a molecule in VASP, after a rough start in RPBE, 2 runs (2 to 3 atoms): 18 to 25 s each on 8 vCPUs (AMD EPYC).", "r²SCAN+rVV10 force constants by finite differences in VASP, 6 runs (115 to 118 atoms): 3,901 to 6,050 s each on 32 vCPUs (AMD EPYC, Intel Xeon).", "r²SCAN+rVV10 force constants by finite differences in VASP, 2 runs (2 to 3 atoms): 170 to 363 s each on 8 vCPUs (AMD EPYC)."]}